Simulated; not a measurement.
{"formula": "KEr2Cu3Se5", "space_group": "Cmcm", "property": "orbital make-up of the electronic states", "method": {"name": "r²SCAN, with Löwdin's projections of the states", "program": "our DFT code", "known_error": "In our tests on 61 crystals, our DFT code and VASP agreed within 0.05 eV on a centre and 1 point on a share nine times in ten, but another choice of orbitals often changes a share by 10 to 60% of itself, and typically moves a centre by 0.1 eV, or by 0.3 for an early metal's d and 0.7 for a metal's p."}, "notes": ["Our DFT code projects the states on free atoms' orbitals, made orthogonal by Löwdin's method, and our own script averages over energy, so counts and shares are approximate.", "A shell's centre is the mean energy of the middle 80% of its filled states, over all its element's atoms, and its marks are the means around their 10% and 90% points. Its count includes its share of the bonds, so a formally empty shell has one too.", "Energies are from the valence-band top, and states are counted down to −12 eV, or −17 for K 3p, Er 5d and Se 4p. A shell may have gaps between its marks, so its centre is a mean and needn't be a level. Weight in a distant band can pull a mark far out, and the centre too.", "The shares of the highest filled and the lowest empty state are means over any states that are degenerate with them. Those within 0.3 eV can differ, since a flatter band nearby can outweigh that state.", "The rest of the states lies in shells that aren't named, such as most elements' outer s, or in no orbital, as between the atoms. Most metals' empty p shells aren't projected on, so their neighbours' counts and shares take in part of that weight.", "The d shell of Er is wide enough to take in part of the neighbours' states, so its weight in the filled states can be too high.", "These states are calculated without spin–orbit coupling, which would split Se 4p.", "The remaining notes are on the crystal's structure and ground state.", "Er is calculated as trivalent, with its 4f electrons held in the core, so their moment and levels are left out. Its PAW file is pslibrary's, regenerated with an added f projector that was set by agreement with VASP.", "r²SCAN puts Cu's and Ag's filled d levels too high, so such a compound's gap is typically 0.6 to 1.1 eV too narrow, and can close."], "structure": {"cell": {"a": 4.073, "b": 14.288, "c": 16.816}, "sites": [["K", "4c", 0, 0.0616, 0.25], ["Er", "8f", 0, 0.1927, 0.5935], ["Cu", "4c", 0, 0.34, 0.25], ["Cu", "8f", 0, 0.4166, 0.5284], ["Se", "4c", 0, 0.7493, 0.25], ["Se", "8f", 0, 0.1651, 0.0711], ["Se", "8f", 0, 0.4401, 0.1194]], "relaxed_in": "r²SCAN", "starting_structure": "a calculated one from the Materials Project"}, "values": {"filled_shells": {"K 3p": {"electrons_per_atom": 6.0, "centre_eV": -14.29, "lower_mark_eV": -14.4, "upper_mark_eV": -13.9}, "Er 5d": {"electrons_per_atom": 2.0, "centre_eV": null, "lower_mark_eV": null, "upper_mark_eV": -1.2}, "Cu 3d": {"electrons_per_atom": 9.8, "centre_eV": -2.09, "lower_mark_eV": -3.7, "upper_mark_eV": -1.0}, "Se 4p": {"electrons_per_atom": 4.8, "centre_eV": -3.28, "lower_mark_eV": -5.1, "upper_mark_eV": -1.0}}, "shares_within_0.3_eV_of_the_valence_band_top_percent": {"Se 4p": 54, "Cu 3d": 41, "Er 5d": 2, "the rest": 2}, "shares_within_0.3_eV_of_the_conduction_band_bottom_percent": {"Er 5d": 61, "Se 4p": 11, "Cu 3d": 7, "the rest": 21}, "shares_of_the_highest_filled_state_percent": {"Se 4p": 61, "Cu 3d": 37, "Er 5d": 1, "the rest": 1}, "shares_of_the_lowest_empty_state_percent": {"Er 5d": 59, "Se 4p": 9, "Cu 3d": 7, "the rest": 25}}, "ground_state": {"method": "r²SCAN", "program": "our DFT code", "energy_above_hull_meV_per_atom": 9, "magnetic_order_without_4f_moments": "none"}, "notes_on_the_results": {"notes": ["Part of Er 5d lies far down, among the s bands, which pull its lower mark down to −12.1 eV, and can pull its centre too, which comes out at −4.03 eV, so neither is given as a value.", "The highest energy at which K 3p holds most of the states is −14.19 eV, with no empty range between that and the next filled states."]}, "run_times": {"this_property": ["Our DFT code, r²SCAN single point with density of states (22 atoms, 147 k-points, 784-point k-mesh for the density of states): 2.0 min on 16 vCPUs (AMD EPYC)."]}}